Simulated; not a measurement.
{"step": "Ni(CH2CHCH2)(Cp)* + H* → Ni(Cp)* + CH3CHCH2*", "abbreviations": {"Cp": "cyclopentadienyl, C5H5"}, "face": "Ni₂Al₃(10-11)", "about": "Part of a network of reactions for the thermal atomic layer deposition of Ni2Al3 on itself. The slab was cut from the crystal at rev-vdW-DF2's lattice (a = 4.023, c = 4.895 Å), and is 8.5 Å thick, with its lowest 56% of atoms held and Al outermost. In rev-vdW-DF2 it had the lowest surface energy of 27 endings of 9 low-index faces that aren't polar, each in its smallest cell, at chemical potentials midway between those of the film's equilibria with its two neighbouring solids. In rev-vdW-DF2's tests of this slab with Cl, CO and an adatom, a finer k-mesh than the energies' moved an energy of adsorption by up to 0.01 eV (0.9%), a wider cell (where the site was the same) by 0.01 eV (0.9%), and more held layers by 0.04 eV (2.9%), where the percentages are of those energies' mean size.", "method": "Plane-wave PAW DFT in our DFT code. rev-vdW-DF2 made the structures and vibrations, from starts that learned potentials proposed, and r²SCAN+rVV10, optB88-vdW and RPBE are single points on those structures. optB88-vdW is close kin to rev-vdW-DF2, so their agreement shows little, and RPBE has no dispersion, so it binds large fragments too weakly. A star marks what is adsorbed. Each fragment is alone in its cell on a clean face, where a film that grows is crowded and rough. Energies are electronic, with no zero-point energy unless they say so. The slab is Al60Ni30, with its lowest 50 atoms held, in a cell of 1.21 nm² by 27.5 Å, with a dipole correction. Its k-mesh is 2×2 shifted for structures and 3×3 for energies, which are extrapolated from a Gaussian smearing of 0.2 eV. Each energy had a search for lower electronic states. rev-vdW-DF2's also tested for a magnet, and the other methods have spin only where it found one. Wavenumbers are with the slab held still, so by the reduced mass the stretch of a bond to one of its atoms is too low, by up to about half where that atom is much the lighter. Reactants and products are each at their lowest found, and apart, from runs that aren't among those timed here. For a metal complex that any cycle doses, a whole silane, H2, O2, O3 and N2O, that is only among the forms in which it lands from the gas. Atoms count as bonded within 1.22 times the sum of their covalent radii plus 0.1 Å, and hollows of different stacking aren't told apart.", "search": "The learned potential PET-MAD began 64 scans, and refined the lowest. Another learned potential climbed from 32 copies of the lowest tops. DFT tried 1 of the lowest paths, and a lower one may exist. Moves between sites and conformers are taken to be faster than the step. One calculator jumped between all these structures, which is the likely cause of any warning on its trajectory's energy.", "known_errors": ["Against 15 barriers of small molecules on Ru, Rh, Ir and NiAl, derived from measurements (three are those of functionals that match molecular beams, one of them RPBE), the mean absolute error was 0.41 eV (46% of the mean size) in rev-vdW-DF2, 0.50 (55%) in r²SCAN+rVV10, 0.35 (39%) in optB88-vdW and 0.16 (18%) in RPBE. On average rev-vdW-DF2 put the 7 from the gas 0.56 eV (77%) too low, the 5 splittings on the surface 0.29 eV (31%) too low and the 3 recombinations 0.28 eV (22%) too high. In rev-vdW-DF2, 29 differences between them of over 0.2 eV (0.87 on average) were 58% off, and 86% had the right sign. So rev-vdW-DF2 missed our pass mark (0.2 eV and 25%, with differences under 50% off and 85% right in sign). RPBE met it. Trends between faces are barely tested. No measured case had a halogen, a precursor or a large ligand, or was on Mo or a silicide.", "In all 26 whole reactions that were checked against tabulated enthalpies (of metal halides, carbonyls and RuO₄), all four methods put the way from the gaseous precursor to the film too far uphill, by a mean 1.6 to 1.9 eV a molecule (47% to 57% of the mean size). Their spread doesn't show this error, and how it's shared among the steps is unknown.", "A random 162 steps were searched again on PET-MAD alone, about three times as hard and from another seed. In rev-vdW-DF2 its top was over 0.1 eV lower (about 14% of a typical barrier) in 24, and that much higher in 11. Only 10 of the lower ones were converged saddles that lead to the products, and those were at most 0.5 eV lower.", "As a test of the program alone, VASP made r²SCAN+rVV10 single points on the same structures for 1099 steps of smaller fragments without spin. Its barriers differed from our DFT code's by a mean 0.004 eV (0.6% of their mean size), and by at most 0.03."], "outcome": "On the lowest proposed path DFT couldn't converge this step's saddle, so the barrier is only an estimate, which may be too high or too low. The top is no stationary point: DFT relaxed it with its reacting coordinates held where PET-MAD's path was highest, and with springs on any other bond within the adsorbate that was about to part. Its distances from the slab were held too, as a first relaxation slid away from that point or was otherwise unsound. ", "reaction_energy_eV": {"rev-vdW-DF2": -3.42, "r²SCAN+rVV10": -3.54, "optB88-vdW": -3.4, "RPBE": -3.14, "range": "0.40 eV, 12% of their mean size (0.14 eV without RPBE)", "signs": "agree"}, "in_rev-vdW-DF2": {"apart": {"Ni(CH2CHCH2)(Cp)*": "C to 1 Al (×2)", "H*": "H to 1 Al", "Ni(Cp)*": "Ni to 4 Al", "CH3CHCH2*": "C to 1 Al (×2)"}, "at_the_top": {"bonds_to_the_slab_Å": {"C2–Al(s)": [2.07], "C7–Al(s)": [2.22], "H20–Al(s)": [1.66, 2.0]}, "own_bonds_Å": {"Ni1–C5": 2.07, "C2–C5": 1.47, "Ni1–C7": 2.07, "C5–C7": 1.46, "Ni1–C10": 2.14, "Ni1–C12": 2.16, "C10–C12": 1.42, "Ni1–C14": 2.12, "C12–C14": 1.43, "Ni1–C16": 2.07, "C14–C16": 1.43, "Ni1–C18": 2.06, "C10–C18": 1.43, "C16–C18": 1.44}, "bader_charge_e": -1.81, "bader_charges_e": {"Ni1": 0.53, "C2": -0.53, "C5": -0.15, "C7": -0.55, "C10": -0.12, "C12": -0.1, "C14": -0.11, "C16": -0.12, "C18": -0.12}, "work_function_eV": {"clean": 3.87, "with_it": 4.07}, "moment_of_the_cell_μB": 0.64, "largest_move_of_a_slab_atom_Å": 0.45, "wavenumbers_cm-1": "30 39 47 60 72 88 150 155 166 258 285 336 349 366 381 410 475 564 576 596 657 682 754 757 766 773 808 811 841 854 856 896 949 962 989 992 1033 1038 1107 1142 1158 1242 1313 1317 1325 1370 1396 1403 1406 1628 2887 2915 2930 3018 3050 3128 3129 3142 3144 3154"}}, "notes": ["Ni(CH2CHCH2)(Cp)* is taken as it lands from the gas, with no full bond from its Ni to the slab. A form with one may be much lower, and may be the one in which it lands on another face."], "run_times": ["a search for a fragment's poses with the learned potential PET-MAD (109 atoms): 1,379 s on 16 vCPUs (Intel Xeon).", "a search for a step's saddles with the learned potential PET-MAD (110 atoms): 5,078 s on 16 vCPUs (AMD EPYC).", "rev-vdW-DF2 search for a saddle and its ends in our DFT code, with the learned potential PET-MAD choosing the steps (110 atoms): 11,438 s on 16 vCPUs (Intel Xeon).", "rev-vdW-DF2 relaxation of a slab in our DFT code (90 atoms): 31 s on 16 vCPUs (AMD EPYC).", "rev-vdW-DF2 single point on a slab in our DFT code, with a search for lower electronic states, 2 runs (90 atoms): 22 to 587 s each on 16 vCPUs (AMD EPYC, Intel Xeon).", "r²SCAN+rVV10 single point on a slab in our DFT code, with a search for lower electronic states (90 atoms): 209 s on 16 vCPUs (Intel Xeon).", "optB88-vdW single point on a slab in our DFT code, with a search for lower electronic states (90 atoms): 123 s on 16 vCPUs (Intel Xeon).", "RPBE single point on a slab in our DFT code, with a search for lower electronic states (90 atoms): 205 s on 16 vCPUs (Intel Xeon).", "searches for saddles and their ends with a learned potential, and not DFT (110 atoms): 41 s on one shared H100.", "rev-vdW-DF2 relaxation of a held top in our DFT code, with the learned potential PET-MAD choosing the steps (110 atoms): 469 s on 16 vCPUs (Intel Xeon).", "rev-vdW-DF2 single point on a slab in our DFT code, with a search for lower electronic states (110 atoms): 440 s on 32 vCPUs (AMD EPYC).", "r²SCAN+rVV10 single point on a slab in our DFT code, with a search for lower electronic states (110 atoms): 927 s on 32 vCPUs (Intel Xeon).", "optB88-vdW single point on a slab in our DFT code, with a search for lower electronic states (110 atoms): 112 s on 32 vCPUs (AMD EPYC).", "RPBE single point on a slab in our DFT code, with a search for lower electronic states (110 atoms): 125 s on 32 vCPUs (Intel Xeon).", "rev-vdW-DF2 force constants of an adsorbate by finite differences in our DFT code, 4 runs (110 atoms): 778 to 2,195 s each on 16 vCPUs (AMD EPYC, Intel Xeon)."]}